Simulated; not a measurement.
{"formula": "Ga2Te2Se", "space_group": "Cc", "property": "Bader charges", "method": {"name": "r²SCAN+rVV10, with Bader's analysis of the density", "program": "our DFT code", "known_error": "In our tests on over 100 crystals, our DFT code's and VASP's mean charges of an element differed by 0.01 e in the median, and by about 0.3 e at most, in perchlorates, where our DFT code's match a calculation with all the electrons."}, "notes": ["A Bader charge is not an oxidation state: in a salt it's usually smaller, and in an alloy it also counts how the atoms share the space.", "Our own script averages the atoms' charges, and gives any maximum of the density on a bond between two like atoms of a non-metal or metalloid to those atoms.", "The values leave out spin–orbit coupling.", "The remaining notes are on the crystal's structure and ground state.", "The gap in r²SCAN+rVV10 is typically 20 to 30% too narrow, by our tests.", "With spin–orbit coupling a gap in r²SCAN+rVV10 is usually too narrow, so it needn't be nearer the real one than the gap without."], "structure": {"cell": {"a": 12.297, "b": 7.06, "c": 7.907, "beta": 120.76}, "sites": [["Ga", "4a", 0, 0.057, 0], ["Ga", "4a", 0.1551, 0.3948, 0.4973], ["Te", "4a", 0.0133, 0.4159, 0.1093], ["Te", "4a", 0.3562, 0.3877, 0.1137], ["Se", "4a", 0.1992, 0.0888, 0.6331]], "relaxed_in": "r²SCAN+rVV10", "starting_structure": "a calculated one from the Open Quantum Materials Database"}, "values": {"mean_charges_e": {"Ga": 0.8, "Te": -0.45, "Se": -0.71}, "mean_basin_volumes_Å3": {"Ga": 17.0, "Te": 39.0, "Se": 35.5}}, "ground_state": {"method": "r²SCAN+rVV10", "program": "our DFT code", "energy_above_hull_meV_per_atom": 15, "magnetic_order": "none"}, "run_times": {"this_property": ["Our DFT code, r²SCAN+rVV10 single point with Bader charges (10 atoms, 135 k-points): 21 s on 16 vCPUs (AMD EPYC)."]}}